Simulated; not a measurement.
{"formula": "C8H7BrO2Ru", "space_group": "P-1", "property": "orbital make-up of the electronic states", "method": {"name": "r²SCAN+rVV10, with Löwdin's projections of the states", "program": "our DFT code", "known_error": "In our tests on 61 crystals, our DFT code and VASP agreed within 0.05 eV on a centre and 1 point on a share nine times in ten, but another choice of orbitals often changes a share by 10 to 60% of itself, and typically moves a centre by 0.1 eV, or by 0.3 for an early metal's d and 0.7 for a metal's p."}, "notes": ["Our DFT code projects the states on free atoms' orbitals, made orthogonal by Löwdin's method, and our own script averages over energy, so counts and shares are approximate.", "A shell's centre is the mean energy of the middle 80% of its filled states, over all its element's atoms, and its marks are the means around their 10% and 90% points. Its count includes its share of the bonds, so a formally empty shell has one too.", "What a shell has below the lowest energy that is counted, as in the 2s bands of N, O and F, is left out, so its count can be short.", "Energies are from the valence-band top, and states are counted down to −12 eV. A shell may have gaps between its marks, so its centre is a mean and needn't be a level. Weight in a distant band can pull a mark far out, and the centre too.", "The shares of the highest filled and the lowest empty state are means over any states that are degenerate with them. Those within 0.3 eV can differ, since a flatter band nearby can outweigh that state.", "The rest of the states lies in shells that aren't named, such as most elements' outer s, or in no orbital, as between the atoms. Most metals' empty p shells aren't projected on, so their neighbours' counts and shares take in part of that weight.", "These states are calculated without spin–orbit coupling, which would split Br 4p.", "The remaining notes are on the crystal's structure and ground state.", "In a crystal of molecules, the gap in r²SCAN+rVV10 was typically 35 to 45% narrower than by G₀W₀ in our tests."], "structure": {"cell": {"a": 6.656, "b": 7.421, "c": 9.569, "alpha": 91.97, "beta": 94.63, "gamma": 110.07}, "sites": [["Ru", "2i", 0.0247, 0.2212, 0.224], ["H", "2i", 0.1869, 0.9099, 0.4776], ["H", "2i", 0.1434, 0.8024, 0.3036], ["H", "2i", 0.2642, 0.2777, 0.5114], ["H", "2i", 0.3392, 0.0703, 0.0943], ["H", "2i", 0.3517, 0.5779, 0.3426], ["H", "2i", 0.4068, 0.8947, 0.3898], ["H", "2i", 0.3931, 0.4462, 0.0859], ["C", "2i", 0.1008, 0.7331, 0.9458], ["C", "2i", 0.1323, 0.6621, 0.6773], ["C", "2i", 0.2522, 0.9171, 0.3763], ["C", "2i", 0.2884, 0.109, 0.3214], ["C", "2i", 0.2907, 0.2738, 0.4015], ["C", "2i", 0.3284, 0.1624, 0.1808], ["C", "2i", 0.3338, 0.4316, 0.3121], ["C", "2i", 0.3596, 0.362, 0.1765], ["O", "2i", 0.1767, 0.6982, 0.0489], ["O", "2i", 0.2077, 0.5759, 0.6099], ["Br", "2i", 0.2535, 0.1185, 0.7865]], "relaxed_in": "r²SCAN+rVV10", "starting_structure": "a measured one from the Crystallography Open Database"}, "values": {"filled_shells": {"Ru 4d": {"electrons_per_atom": 6.8, "centre_eV": -2.65, "lower_mark_eV": -7.1, "upper_mark_eV": -0.3}, "H 1s": {"electrons_per_atom": 0.6, "centre_eV": -5.83, "lower_mark_eV": -9.1, "upper_mark_eV": -3.5}, "C 2p": {"electrons_per_atom": 2.7, "centre_eV": -5.26, "lower_mark_eV": -8.6, "upper_mark_eV": -2.0}, "O 2p": {"electrons_per_atom": 4.4, "centre_eV": -6.4, "lower_mark_eV": -9.2, "upper_mark_eV": -3.3}, "Br 4p": {"electrons_per_atom": 5.5, "centre_eV": -1.44, "lower_mark_eV": -2.9, "upper_mark_eV": -0.2}}, "shares_within_0.3_eV_of_the_valence_band_top_percent": {"Br 4p": 40, "Ru 4d": 33, "C 2p": 19, "O 2p": 4, "the rest": 4}, "shares_within_0.3_eV_of_the_conduction_band_bottom_percent": {"Ru 4d": 39, "C 2p": 29, "Br 4p": 17, "O 2p": 3, "H 1s": 2, "the rest": 11}, "shares_of_the_highest_filled_state_percent": {"Br 4p": 40, "Ru 4d": 33, "C 2p": 19, "O 2p": 4, "the rest": 4}, "shares_of_the_lowest_empty_state_percent": {"Ru 4d": 42, "C 2p": 25, "Br 4p": 15, "H 1s": 2, "O 2p": 2, "the rest": 14}}, "ground_state": {"method": "r²SCAN+rVV10", "program": "our DFT code", "energy_above_hull_meV_per_atom": 176, "magnetic_order": "none"}, "notes_on_the_results": {"notes": ["The remaining notes are on the crystal's structure and ground state.", "Its volume ends 9% smaller than in the measured structure from which it began. The calculation leaves out thermal and zero-point expansion."]}, "run_times": {"this_property": ["Our DFT code, r²SCAN+rVV10 single point with density of states (38 atoms, 48 k-points, 432-point k-mesh for the density of states): 78 s on 16 vCPUs (AMD EPYC)."]}}